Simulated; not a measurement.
{"series": "Co adatoms on metals' bcc (110) faces", "what_changes": "the substrate's metal", "about": "These values are gathered from the members' own records, and the series may have further members that aren't given here. A pair of members is compared in the methods that have both. The methods disagree on it if two put it in opposite orders, each by more than any stated margin, and it's otherwise too close to tell if one is within that margin. Signs are counted likewise. A percentage is null where the mean size is within the margin. Agreement between methods doesn't show that they're right.", "quantities": [{"quantity": "barrier for hopping, in the easiest direction, in eV", "methods_and_checks": ["Plane-wave PAW in the DFT code. Sites and paths were searched on a learned potential that was corrected to each member's first method, and were converged in every semilocal one, while any hybrid's values are single points. A barrier for hopping is the highest saddle on the lowest route that was found from the adatom's lowest site to a copy of it, less that site's energy. On flat faces, mostly of metals, r²SCAN+rVV10's barriers have a median error of 26% against 87 measurements, which misses our mark of 20%."], "members": [{"member": "V(110)", "note": "Its own record lists a doubt.", "PBEsol": 0.357, "r²SCAN+rVV10": 0.224, "RPBE": 0.337}, {"member": "Fe(110)", "RPBE": 0.311, "r²SCAN+rVV10": 0.306}, {"member": "Nb(110)", "note": "Its own record lists a doubt.", "r²SCAN+rVV10": 0.323, "PBEsol": 0.445, "RPBE": 0.386}, {"member": "Mo(110)", "note": "Its own record lists a doubt.", "r²SCAN+rVV10": 0.387, "PBEsol": 0.538, "RPBE": 0.442}, {"member": "Ta(110)", "note": "Its own record lists a doubt.", "r²SCAN+rVV10": 0.473, "PBEsol": 0.569, "RPBE": 0.515}], "agreement": {"margin": 0.02, "RPBE against r²SCAN+rVV10": {"on_each_member's_sign": {"agree": 5, "disagree": 0}, "on_each_pair's_order": {"agree": 8, "disagree": 1, "too_close_to_tell": 1}, "mean_difference": 0.0556, "mean_absolute_difference_as_percent_of_the_mean_size": 16.2, "mean_absolute_difference_in_changes_between_members_as_percent_of_their_mean_size": 40.9}, "PBEsol against r²SCAN+rVV10": {"on_each_member's_sign": {"agree": 4, "disagree": 0}, "on_each_pair's_order": {"agree": 6, "disagree": 0}, "mean_difference": 0.126, "mean_absolute_difference_as_percent_of_the_mean_size": 35.7, "mean_absolute_difference_in_changes_between_members_as_percent_of_their_mean_size": 21.7}}}, {"quantity": "adsorption energy, in eV", "methods_and_checks": ["Plane-wave PAW in the DFT code. Sites and paths were searched on a learned potential that was corrected to each member's first method, and were converged in every semilocal one, while any hybrid's values are single points. An adsorption energy is from the clean slab and the free atom, and is negative where the atom binds. Against 26 measured adsorption energies of metal atoms, nearly all on metals, r²SCAN+rVV10's median error is 26% (0.53 eV; always guessing the measured median gives 15%), and it binds too strongly in 21. That misses our mark of 10%."], "members": [{"member": "V(110)", "note": "Its own record lists a doubt.", "PBEsol": -5.52, "r²SCAN+rVV10": -4.327, "RPBE": -4.274}, {"member": "Fe(110)", "RPBE": -3.931, "r²SCAN+rVV10": -4.575}, {"member": "Nb(110)", "note": "Its own record lists a doubt.", "r²SCAN+rVV10": -4.1, "PBEsol": -5.096, "RPBE": -3.893}, {"member": "Mo(110)", "note": "Its own record lists a doubt.", "r²SCAN+rVV10": -4.222, "PBEsol": -5.231, "RPBE": -3.942}, {"member": "Ta(110)", "note": "Its own record lists a doubt.", "r²SCAN+rVV10": -4.68, "PBEsol": -5.614, "RPBE": -4.39}], "agreement": {"margin": 0.02, "all methods": {"on_each_member's_sign": {"agree": 5, "disagree": 0}, "on_each_pair's_order": {"agree": 8, "disagree": 1, "too_close_to_tell": 1}}, "RPBE against r²SCAN+rVV10": {"on_each_member's_sign": {"agree": 5, "disagree": 0}, "on_each_pair's_order": {"agree": 8, "disagree": 1, "too_close_to_tell": 1}, "mean_difference": 0.295, "mean_absolute_difference_as_percent_of_the_mean_size": 6.7, "mean_absolute_difference_in_changes_between_members_as_percent_of_their_mean_size": 83.6}, "PBEsol against r²SCAN+rVV10": {"on_each_member's_sign": {"agree": 4, "disagree": 0}, "on_each_pair's_order": {"agree": 6, "disagree": 0}, "mean_difference": -1.03, "mean_absolute_difference_as_percent_of_the_mean_size": 23.8, "mean_absolute_difference_in_changes_between_members_as_percent_of_their_mean_size": 42.8}}}]}